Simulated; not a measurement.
{"formula": "Mg3Cu4Ge2", "space_group": "P-62m", "property": "Bader charges", "method": {"name": "r²SCAN, with Bader's analysis of the density", "program": "our DFT code", "known_error": "In our tests on over 100 crystals, our DFT code's and VASP's mean charges of an element differed by 0.01 e in the median, and by about 0.3 e at most, in perchlorates, where our DFT code's match a calculation with all the electrons."}, "notes": ["Sites are numbered by element in the order of the structure's list, and are given only where an element's atoms differ by 0.05 e or more.", "A Bader charge is not an oxidation state: in a salt it's usually smaller, and in an alloy it also counts how the atoms share the space.", "Our own script averages the atoms' charges, and gives any maximum of the density on a bond between two like atoms of a non-metal or metalloid to those atoms.", "Electrons between the atoms, as in an electride, count as an atom's unless the density has a maximum there."], "values": {"mean_charges_e": {"Mg": 1.6, "Cu": -0.46, "Ge": -1.49}, "charges_of_unlike_sites_e": {"Cu1": -0.69, "Cu2": -0.38}, "mean_basin_volumes_Å3": {"Mg": 6.1, "Cu": 16.6, "Ge": 27.2}}, "structure": {"cell": {"a": 6.302, "c": 4.045}, "sites": [["Mg", "3f", 0.4178, 0, 0], ["Cu", "1a", 0, 0, 0], ["Cu", "3g", 0.7677, 0, 0.5], ["Ge", "2d", "1/3", "2/3", 0.5]], "relaxed_in": "r²SCAN", "starting_structure": "a calculated one from the Alexandria database"}, "ground_state": {"method": "r²SCAN", "program": "our DFT code", "energy_above_hull_meV_per_atom": 99, "magnetic_order": "none"}, "run_times": {"this_property": ["Our DFT code, r²SCAN single point with Bader charges (9 atoms, 768 k-points): 38 s on 4 vCPUs (AMD EPYC)."]}}